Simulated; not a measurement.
{"formula": "MnF2·2H2O", "space_group": "C2/m", "property": "band gap", "method": {"name": "HSE06, without phonons or spin–orbit coupling", "program": "dft"}, "notes": ["Whether the gap is direct is judged in the zone of the magnetic cell, which is twice as large as the crystal's primitive cell and folds its bands.", "Excitations within a partly filled d shell can absorb light far below this gap.", "The remaining notes are on the crystal's structure and ground state.", "r²SCAN+U+rVV10 can choose the wrong magnetic order, or give one to a crystal that really has none."], "structure": {"cell": {"a": 6.377, "b": 7.859, "c": 3.241, "beta": 102.2}, "sites": [["Mn", "2a", 0, 0, 0], ["O", "4g", 0, 0.271, 0], ["H", "8j", 0.1021, 0.3449, 0.1853], ["F", "4i", 0.2255, 0, 0.5841]], "relaxed_in": "r²SCAN+U+rVV10 (U = 1.7 eV on Mn)", "starting_structure": "a calculated one, made by putting other elements into a structure from the Materials Project or the Crystallography Open Database and relaxing it with the learned potential PET-OMat"}, "values": {"band_gap_eV": 5.13, "gap_type": "indirect", "least_direct_gap_eV": 5.24, "sizes_of_the_largest_moments_within_atomic_spheres_μB": {"Mn": 4.28}}, "ground_state": {"method": "r²SCAN+U+rVV10", "program": "dft", "energy_above_hull_meV_per_atom": 6, "band_gap_eV": 3.9, "magnetic_order": "antiferromagnetic"}, "notes_on_the_results": {"on_the_method": {"known_error": "We have no test on such salts of divalent manganese, and in our tests on ten ionic halides without moments, to which it gave 4 to 6 eV, HSE06 was 1.1 to 2.6 eV narrower than the measured band gap."}}, "run_times": {"this_property": ["HSE06 single point with band energies (18 atoms, 45 k-points, bands at 8 k-points, spin-polarised): 34 s on 16 vCPUs (Intel Xeon)."]}}